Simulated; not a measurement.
{"formula": "Sc6TeO12", "space_group": "R-3", "property": "point defect", "of": {"defect": "Sc on Te's site"}, "method": {"name": "HSE06 supercell at one k-point, with the atoms held where r²SCAN left them after a search in PBEsol, and corrected for its size", "program": "VASP 6.6.1, with our DFT code for the band gap and the permittivities, and pydefect 0.10.1 for the correction", "known_error": "This sort of defect wasn't checked systematically, but donors' levels deeper than 0.1 eV were 0.3 eV from measured ones on average, and anion vacancies' 0.5 eV; it binds localised holes less deeply than our study in r²SCAN, by up to 2 eV in the widest gaps."}, "notes": ["Charges from +3 to −3 were calculated, in a supercell of 114 atoms whose images lie 11.1 Å apart. There, at one mean-value k-point, away from Γ, VASP relaxed 26 defect structures with PBEsol, and then, with r²SCAN, the best at each charge that the defect held. A relaxation stops, often at its first step in the second functional, once it is predicted to gain under 4 meV more in the first or 8 meV in the second, and that gain is counted. One that runs out of steps may have up to 50 meV left. The size correction (after Kumagai and Oba) uses a static permittivity of 17.1 to 18.2 by axis.", "VASP then ran HSE06 on six of the defect's structures and on the perfect cell, with the atoms held. Those are the states that were stable in r²SCAN or might become so, with any other spin that lay lowest in PBEsol but that neither of the two could hold, and the hybrid hasn't tested any other charge. The valence-band top is the perfect cell's highest level, moved by r²SCAN's step from its k-point to the true top, and the gap of 5.4 eV is HSE06's by our DFT code. These values leave out spin–orbit coupling, which hardly changes the ground state's gap.", "Where Sc has a partly filled d or f shell, its levels are less sure, since its structures and spins come from semilocal functionals, and a hybrid too can misplace such a shell.", "Each charge's spin was chosen at a k-point that splits degenerate levels, and in PBEsol unless another came close there, so a higher one may be the true one. This Sc has no valence electron left to give once the defect's charge is −3, so at −1 the further holes are on the host's atoms. Only the nearest neighbours are listed, so longer bonds may be left out.", "The remaining notes are on the crystal's structure and ground state.", "The gap in r²SCAN is typically 20 to 30% too narrow, by our tests."], "caution": "Some of these results are doubtful; see the notes after them.", "structure": {"cell": {"a": 9.253, "c": 8.734}, "sites": [["Sc", "18f", 0.0342, 0.2491, 0.64], ["Te", "3a", 0, 0, 0], ["O", "18f", 0.0252, 0.2182, 0.3959], ["O", "18f", 0.0286, 0.1881, 0.8821]], "relaxed_in": "r²SCAN", "starting_structure": "a calculated one from the Materials Cloud three-dimensional crystals database, as copied in the data set Massive Atomic Diversity"}, "values": {"host_band_gap_eV": 5.4, "stable_charges": null, "transition_levels": [{"charges": "+1/0", "above_valence_band_eV": null, "below_conduction_band_eV": null}, {"charges": "0/-1", "above_valence_band_eV": null, "below_conduction_band_eV": null}, {"charges": "-1/-3", "above_valence_band_eV": null, "below_conduction_band_eV": null}]}, "ground_state": {"method": "r²SCAN", "program": "our DFT code", "energy_above_hull_meV_per_atom": 0, "magnetic_order": "none"}, "notes_on_the_results": {"notes": ["The study in r²SCAN has these doubts. At a charge of +1, but for the move of the valence-band top to HSE06's, holes are bound hardly more deeply than in the perfect crystal, if at all, and may lie on the host. So that charge isn't counted. The closed shell at a charge of −1 came out unstable beside a stable open one, from whose structure it wasn't started. So a lower form or spin of it may have been missed, and its energy and levels aren't settled. By this method a hole also traps itself in the perfect crystal, by 0.67 eV, so no more than the rest of its depth binds it to the defect. Whether a charge more positive than 0 is stable isn't known, since that turns on an energy that this method can't give. The hybrid ran only on its structures, so a level beside a charge of +1 and −1 isn't settled here either.", "As the Fermi level rises through the gap, the defect's charge seems to go from +1 to 0, then −1, then −3. (+1/0) isn't settled, and came out 0.57 eV above the valence-band top and 4.84 eV below the conduction-band bottom. (0/−1) isn't settled, and came out 1.44 eV above the valence-band top and 3.96 eV below the conduction-band bottom. (−1/−3) isn't settled, and came out 1.52 eV above the valence-band top and 3.88 eV below the conduction-band bottom. It takes more than one electron at once (negative U), and there the charge −2 lies 0.17 eV higher.", "Counting from the valence-band top, the study from r²SCAN's energies, in the same gap, has (+1/0) at 0.59 eV; (0/−2) at 1.33 eV; (−2/−3) at 1.48 eV. That study's energy at a charge of −2 isn't plain r²SCAN's, whose self-interaction tends to spread a carrier. The trapped hole's energy is taken from its orbital, as calculated in the same structure without that carrier. Not all of that study's levels are settled.", "At a charge of −3, it has 6 O at 2.09 Å, where Te had 6 O at 1.92 Å. At a charge of −1, it has 6 O at 1.96 to 2.14 Å, where Te had 6 O at 1.92 Å, and lies 0.3 Å off the site, and two O have formed a bond of 1.51 Å. At a charge of 0, with one unpaired electron and 82% of the atoms' spin on two O, it has 6 O at 1.94 to 2.24 Å, where Te had 6 O at 1.92 Å, and lies 0.3 Å off the site, and one O atom has moved 1.5 Å off its site, and two O have formed a bond of 1.41 Å. At a charge of +1, with two unpaired electrons and 79% of the atoms' spin on three O, it has 6 O at 1.93 to 2.18 Å, where Te had 6 O at 1.92 Å, and lies 0.4 Å off the site, and one O atom has moved 0.9 Å off its site, and two O have formed a bond of 1.38 Å.", "At a charge of +1, HSE06 leaves a force of 1.5 eV/Å, net of any in the perfect cell, on an atom, so that state might gain up to some tenths of an eV by relaxing. With self-interaction taken out, the study in r²SCAN traps a hole 1.48 eV from the valence-band top, at a charge of −2. Methods can differ by half an eV or more on such a carrier, even on one structure.", "HSE06 often makes so wide a gap too narrow, by a few tenths of an eV or, in the widest, by over 2 eV, so levels may lie further from one edge or both than is given, and one just inside the true gap may be missed."]}, "run_times": {"this_property": ["Our DFT code, HSE06 single point with band energies (19 atoms, 3×3×3 k-mesh, bands at 5 k-points): 76 s on 16 vCPUs (AMD EPYC).", "Our DFT code, r²SCAN single point with band energies (19 atoms, 100 k-points, bands at 4 k-points): 11 s on 4 vCPUs (AMD EPYC).", "Our DFT code, r²SCAN DFPT Γ-point phonons, permittivity and Born charges with their ground state (19 atoms, 54 k-points, further k-points of its own for the field's response): 33 s on 16 vCPUs (AMD EPYC).", "pydefect, finite-size charge corrections, 41 runs: 2 to 5 s each on 4 vCPUs, summing to 1.8 min.", "Its runs, timed or not, include those on the perfect crystal, and the semilocal search for the defect's structures."]}}